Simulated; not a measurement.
{"formula": "Zn3As2O6", "space_group": "P2_1/c", "property": "effective masses", "method": {"name": "r²SCAN without spin–orbit coupling or phonons, as the bare bands' conductivity masses, averaged over each edge's carriers at 300 K", "program": "The DFT code and BoltzTraP2 26.3.1", "known_error": "We have no test on bands as narrow as its holes', whose masses depend strongly on the functional, and whose real carriers often hop as small polarons, while in our tests the electrons' masses of 12 semiconductors were 8% off HSE06's."}, "notes": ["A carrier's mass is the harmonic mean over directions.", "The distance to the next band is the least at one k-point, among the states within 0.1 eV of the edge.", "A density-of-states mass gives the effective density of states at 300 K, and can lie under the conductivity mass where a band isn't parabolic.", "The remaining notes are on the crystal's structure and ground state.", "The gap in r²SCAN is typically 20 to 30% too narrow, by our tests."], "structure": {"cell": {"a": 8.292, "b": 5.185, "c": 15.912, "beta": 97.62}, "sites": [["Zn", "4e", 0.0116, 0.0388, 0.3107], ["Zn", "4e", 0.1098, 0.1182, 0.0683], ["Zn", "4e", 0.3694, 0.1368, 0.241], ["As", "4e", 0.2407, 0.5301, 0.37], ["As", "4e", 0.3314, 0.6236, 0.1077], ["O", "4e", 0.0852, 0.6797, 0.2983], ["O", "4e", 0.1136, 0.0179, 0.9494], ["O", "4e", 0.1377, 0.0263, 0.6064], ["O", "4e", 0.2213, 0.2163, 0.3241], ["O", "4e", 0.2751, 0.5687, 0.6449], ["O", "4e", 0.4254, 0.4921, 0.2054]], "relaxed_in": "r²SCAN", "starting_structure": "a measured one from the Crystallography Open Database"}, "values": {"electron_mass_mₑ": 1.7, "electron_masses_by_direction_mₑ": {"at 17° from c": 1.4, "at 17° from the normal to the bc plane": 1.7, "along b": 2.2}, "electron_density_of_states_mass_mₑ": 2.3, "effective_density_of_conduction_states_at_300_K_per_cm3": 8.9e+19, "conduction_bottom_at": "Γ", "distance_to_the_next_conduction_band_eV": 0.0, "hole_mass_mₑ": 6.9, "hole_masses_by_direction_mₑ": {"along b": 4.0, "at 4° from c": 6.8, "at 4° from the normal to the bc plane": 28}, "hole_density_of_states_mass_mₑ": 6.1, "effective_density_of_valence_states_at_300_K_per_cm3": 3.7e+20, "valence_top_at": "Γ", "distance_to_the_next_valence_band_eV": 0.0}, "ground_state": {"method": "r²SCAN", "program": "dft", "energy_above_hull_meV_per_atom": 0, "magnetic_order": "none"}, "run_times": {"this_property": ["r²SCAN single point with band energies, 6 runs (44 atoms, 18 k-points): from 18 s (bands at 28 k-points) to 2.5 min (bands at 320 k-points) on 16 vCPUs (AMD EPYC), summing to 9.5 min.", "BoltzTraP2, band interpolation and Boltzmann transport (44 atoms, 11 bands, 575 irreducible k-points): 14 s on 4 vCPUs (AMD EPYC).", "Together these used 2.5 vCPU-hours."]}}